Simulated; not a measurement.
{"formula": "KAl2(PO4)2F·4H2O", "space_group": "Pba2", "property": "one free layer's structure and bands, and the energy to peel it off the crystal", "method": {"name": "r²SCAN+rVV10", "program": "dft", "known_error": "In our tests its exfoliation energies lay within the wide scatter of measurements for three crystals and 35% under the one measurement for a fourth, the gaps of 11 monolayers were on average a fifth narrower than tunnelling spectra give on a substrate (which itself narrows them), and the ionisation energies of three dichalcogenides were within 0.15 eV of the usual values on a substrate, so that with the narrow gaps their affinities came out 0.4 to 0.6 eV too large, while wide-gap BN's ionisation energy was 1.5 eV too small."}, "notes": ["Energies are for each Å² that the layer has in the crystal.", "The layers touch through hydrogen atoms and may be held by hydrogen bonds, which hold none of the crystals in our tests.", "A layer's two faces differ, and the crystal's layers all point one way, so the free layer's energy includes that of the field across it, which the crystal lacks.", "The layer is polar, so its ionisation energies and affinities are for its lower face and then its upper one, by the heights in its structure.", "The layer's values leave out spin–orbit coupling.", "The shortest contact between the crystal's layers is H–O.", "The layer was relaxed with about 14 Å of vacuum between its images, keeping its symmetry, and wasn't tested for distortions or unstable vibrations. Its cell is converged to about 0.3% by its stress, with any steps made between relaxations in fixed cells.", "The space group and the ground state are the bulk crystal's, as are the sizes of the errors in the later notes, though their warnings about the method hold for the layer too.", "The remaining notes are on the crystal's structure and ground state.", "The gap in r²SCAN+rVV10 is typically 20 to 30% too narrow, by our tests."], "caution": "Some of these results are doubtful; see the notes after them.", "structure": {"free_layer": {"layer_group_in_its_standard_setting": "pba2", "cell": {"a": 8.221, "b": 9.795, "gamma": 90.0}, "columns": ["element", "x", "y", "height_Å"], "atoms": [["K", 0.0, 0.0, -2.578], ["K", 0.5, 0.5, -2.578], ["Al", 0.1815, 0.4358, 0.201], ["Al", 0.3185, 0.9358, 0.201], ["Al", 0.6815, 0.0642, 0.201], ["Al", 0.8185, 0.5642, 0.201], ["H", 0.0049, 0.1925, 1.132], ["H", 0.4951, 0.6925, 1.132], ["H", 0.5049, 0.3075, 1.132], ["H", 0.9951, 0.8075, 1.132], ["H", 0.1347, 0.129, 2.077], ["H", 0.3653, 0.629, 2.077], ["H", 0.6347, 0.371, 2.077], ["H", 0.8653, 0.871, 2.077], ["H", 0.1403, 0.8854, 2.254], ["H", 0.3597, 0.3854, 2.254], ["H", 0.6403, 0.6146, 2.254], ["H", 0.8597, 0.1146, 2.254], ["H", 0.1718, 0.385, 2.578], ["H", 0.3282, 0.8851, 2.578], ["H", 0.6718, 0.1149, 2.578], ["H", 0.8282, 0.615, 2.578], ["P", 0.1266, 0.7064, -1.056], ["P", 0.3734, 0.2064, -1.056], ["P", 0.6266, 0.7936, -1.056], ["P", 0.8734, 0.2936, -1.056], ["O", 0.1594, 0.748, -2.444], ["O", 0.3406, 0.248, -2.444], ["O", 0.6594, 0.752, -2.444], ["O", 0.8406, 0.252, -2.444], ["O", 0.0492, 0.3425, -0.8], ["O", 0.4508, 0.8425, -0.8], ["O", 0.5492, 0.1575, -0.8], ["O", 0.9508, 0.6575, -0.8], ["O", 0.2421, 0.5915, -0.496], ["O", 0.2579, 0.0915, -0.496], ["O", 0.7421, 0.9085, -0.496], ["O", 0.7579, 0.4085, -0.496], ["O", 0.1437, 0.8294, -0.034], ["O", 0.3563, 0.3294, -0.034], ["O", 0.6437, 0.6706, -0.034], ["O", 0.8563, 0.1706, -0.034], ["O", 0.0463, 0.1943, 2.069], ["O", 0.4537, 0.6943, 2.069], ["O", 0.5463, 0.3057, 2.069], ["O", 0.9537, 0.8057, 2.069], ["O", 0.2435, 0.9367, 2.129], ["O", 0.2565, 0.4367, 2.129], ["O", 0.7435, 0.5633, 2.129], ["O", 0.7565, 0.0633, 2.129], ["F", 0.0, 0.5, 1.155], ["F", 0.5, 0.0, 1.155]], "relaxed_in": "r²SCAN+rVV10"}, "bulk_crystal": {"cell": {"a": 9.249, "b": 9.712, "c": 5.474}, "sites": [["K", "2a", 0, 0, 0.0011], ["Al", "4c", 0.1431, 0.3906, 0.0464], ["H", "4c", 0.0178, 0.729, 0.3637], ["H", "4c", 0.1468, 0.227, 0.4006], ["H", "4c", 0.2156, 0.8845, 0.4404], ["H", "4c", 0.2252, 0.5392, 0.4109], ["P", "4c", 0.1452, 0.6764, 0.7939], ["O", "4c", 0.0204, 0.324, 0.8133], ["O", "4c", 0.0725, 0.248, 0.2761], ["O", "4c", 0.1846, 0.7091, 0.5266], ["O", "4c", 0.2105, 0.536, 0.8614], ["O", "4c", 0.2021, 0.7864, 0.9693], ["O", "4c", 0.2369, 0.9585, 0.3227], ["F", "2b", 0, 0.5, 0.1803]], "relaxed_in": "r²SCAN+rVV10", "starting_structure": "a measured one from the Crystallography Open Database"}}, "values": {"exfoliation_energy_meV_per_Å2": null, "exfoliation_energy_without_relaxing_the_layer_meV_per_Å2": 247.3, "layer_band_gap_eV": null, "layer_spacing_in_the_crystal_Å": 5.47, "shortest_contact_between_layers_Å": 1.71}, "ground_state": {"method": "r²SCAN+rVV10", "program": "dft", "energy_above_hull_meV_per_atom": 0, "magnetic_order": "none"}, "notes_on_the_results": {"notes": ["As the free layer relaxes it breaks or forms bonds (K–O goes from 2.84 to 5.15 Å), so it's no longer the crystal's layer. So the relaxed layer's figures are unreliable, and none is given as a value. Its structure is given as its runs left it.", "The layer changes its shape when it's freed, with atoms moving by up to 2.6 Å.", "In the search for a better stacking of the layers, at least one stacking formed or broke a bond as its atoms relaxed, and is counted as it was before that.", "Where the edges lie is less sure than the gap, since other valleys may come close.", "The layer's gap in HSE06 isn't given, since that is set up only for a layer with a gap of its own whose two faces' vacuum levels differ by under 0.5 eV.", "The free layer's field may be why its gap is narrower than the crystal's. Its two edges would then lie towards opposite faces, and light might be only weakly absorbed between them. Neither was calculated."]}, "run_times": {"this_property": ["r²SCAN+rVV10 single point, 12 runs (52 atoms): from 15 s to 33 s (both of those: 45 k-points) on 16 vCPUs (AMD EPYC), summing to 4.2 min.", "r²SCAN+rVV10 relaxation in a fixed cell, 12 runs (52 atoms): from 28 s (9 k-points, cell with vacuum, 6 steps) to 2.9 min (45 k-points, 30 steps) on 16 vCPUs (AMD EPYC), summing to 12 min.", "r²SCAN+rVV10 single point with band energies, 2 runs (52 atoms, 9 k-points, cell with vacuum): 20 s (bands at 4 k-points) and 41 s (bands at 28 k-points) on 16 vCPUs (AMD EPYC).", "Together these used 4.6 vCPU-hours."]}}